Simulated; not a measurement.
{"formula": "RbCr(SeO4)2", "space_group": "P-3", "property": "effective masses", "method": {"name": "r²SCAN without spin–orbit coupling or phonons, as the bare bands' conductivity masses, averaged over each edge's carriers at 300 K", "program": "The DFT code and BoltzTraP2 26.3.1"}, "notes": ["A carrier's mass is the harmonic mean over directions.", "The distance to the next band is the least at one k-point, among the states within 0.1 eV of the edge.", "The masses are averaged over magnetic domains.", "The moments are held in their order, which a real crystal may have lost at 300 K. Another order, even of nearly the same energy, can halve or double a heavy mass.", "Values are capped at 50 mₑ. A heavier mass is only rough, and the interpolation's noise can make it far too light.", "The remaining notes are on the crystal's structure and ground state.", "r²SCAN can choose the wrong magnetic order, or give one to a crystal that really has none."], "caution": "Some of these results are doubtful; see the notes after them.", "values": {"electron_mass_mₑ": 7.3, "electron_masses_by_direction_mₑ": {"in the ab plane": 5.2, "along c": 38}, "electron_density_of_states_mass_mₑ": 10, "effective_density_of_conduction_states_at_300_K_per_cm3": 8.5e+20, "distance_to_the_next_conduction_band_of_its_spin_eV": 0.01, "hole_mass_mₑ": 20, "hole_masses_by_direction_mₑ": {"in the ab plane": 14, "along c": "over 50"}, "hole_density_of_states_mass_mₑ": 13, "effective_density_of_valence_states_at_300_K_per_cm3": 1.2e+21, "distance_to_the_next_valence_band_of_its_spin_eV": 0.18}, "structure": {"cell": {"a": 4.957, "c": 8.599}, "sites": [["Rb", "1a", 0, 0, 0], ["Cr", "1b", 0, 0, 0.5], ["Se", "2d", "1/3", "2/3", 0.3017], ["O", "2d", "1/3", "2/3", 0.1136], ["O", "6g", 0.0336, 0.3341, 0.3627]], "relaxed_in": "r²SCAN", "starting_structure": "a calculated one, made by putting other elements into a structure from the Materials Project or the Crystallography Open Database and relaxing it with the learned potential PET-OMat"}, "ground_state": {"method": "r²SCAN", "program": "dft", "energy_above_hull_meV_per_atom": 0, "magnetic_order": "antiferromagnetic"}, "notes_on_the_results": {"notes": ["Holes: 13.6 mₑ in the ab plane and 470 along c, with a harmonic mean of 20.1. Their density-of-states mass, with all bands and valleys, is 13.2 mₑ. At the edge's own wavevector, the next band of its spin lies 0.29 eV lower. Among the states within 0.1 eV of the edge, that vertical distance falls to about 0.18 eV.", "The gap of these bands, 2.89 eV, is well under HSE06's, 4.86, but HSE06 can overstate the gaps of such compounds, so either may be the nearer.", "The magnetic cell is twice as large as the crystal's primitive cell. That folds the bands, so the next band can be the same one, brought from another wavevector.", "The remaining notes are on the crystal's structure and ground state.", "Without a U, the gap in r²SCAN of a compound with moments on an open d shell can be several times too narrow."], "on_the_method": {"known_error": "We have no test on magnets or on bands as narrow as its electrons' and holes', whose masses depend strongly on the functional, and whose real carriers often hop as small polarons."}}, "run_times": {"this_property": ["r²SCAN single point with band energies, 6 runs (24 atoms, 144 k-points, spin-polarised): from 31 s (bands at 14 k-points) to 2.0 min (bands at 320 k-points) on 16 vCPUs, summing to 6.6 min.", "BoltzTraP2, band interpolation and Boltzmann transport (24 atoms, 12 bands, 373 irreducible k-points): 9 s on 4 vCPUs (Intel Xeon).", "Together these used 1.8 vCPU-hours."]}}